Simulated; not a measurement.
{"property": "adsorption energy", "adsorbate": "ClF3", "adsorbate_name": "chlorine trifluoride", "adsorbate_formula": "ClF3", "surface": "bare α-Al₂O₃(0001)", "series": ["Adsorption of fluorinating gases on bare α-Al₂O₃(0001), changing the gas", "Adsorption of the compounds MF3 on bare α-Al₂O₃(0001), changing the central atom M", "Adsorption of ClF3 on bare oxides, changing the oxide", "Adsorption of ClF3 on α-Al₂O₃(0001), changing how the surface is ended"], "definition": "The energy of the slab with one adsorbate, less those of the relaxed clean slab and the free adsorbate, so that a negative one means binding. It has no zero-point, thermal or spin–orbit term.", "method": "Plane-wave PAW DFT, with a dipole correction and Gaussian smearing of 0.01 eV, extrapolated to none. r²SCAN+rVV10 relaxed the slabs at a cutoff of 570 eV with the Γ point. rev-vdW-DF2, RPBE-D3, HSE06-D3 and ωB97M-V are self-consistent single points on those structures, at 510 eV (570 for ωB97M-V). D3 is the dftd3 library's, with zero damping for RPBE and Becke–Johnson damping for HSE06. The free adsorbate is in a box, at Γ. The DFT code's cutoffs are the middle of a smooth edge, and its single points have its search for lower electronic states. The slab's runs have no spin, and that with the adsorbate was tested for a magnetic state.", "slab": "The slab was cut from the bulk crystal, with 4 Al–O₃–Al layers, of which the lowest is held. Its back is bare and relaxed. Its cell has 56 Al and 84 O, and one adsorbate on one side, which is 0.73 per nm².", "search": "The learned potential PET-MAD with D3 and another learned potential proposed poses from 208 starts and 48 further moves. DFT took a few steps in 14 trials, and went on to relax 2. The search was for the whole molecule, and didn't look for its reactions, whose products may lie much lower. Starts were put in contact, so a barrier may lie between the gas and a structure here.", "known_errors": "Against 25 measured energies of small molecules on bare MgO, TiO₂ and ZnO, r²SCAN+rVV10 passed our check. It missed them by 0.12 eV on average (20% of their mean), always binding too strongly, and changes between like cases by 0.08 eV (23%). The other methods' errors in the energies were 9% in rev-vdW-DF2, 17% in RPBE-D3, 24% in HSE06-D3 and 19% in ωB97M-V. None of those adsorbates had Cl or F, so this case counts as unchecked. In 76 adsorptions of molecules on silicon and, less often, its oxide and nitride, mostly weak ones, the mean differences from our values corrected to CCSD(T) were 8% (0.05 eV) for r²SCAN+rVV10, 10% for rev-vdW-DF2, 12% for ωB97M-V, 15% for RPBE-D3 and 17% for HSE06-D3. In 70 random cases, two searches that were at least as thorough as this one differed by over 0.05 eV in five (by up to 1.2 eV, or about 50%), and in a sixth only one of them found a minimum with the molecule whole. So a lower structure is missed in a few per cent or more. In 25 cases, 1.3 to 2 times the area moved the energy by 0.02 eV on average (1%), and 0.19 at most. In 27 cases on nine crystalline faces, a slab half as thick again moved it by 0.01 eV on average (1%) and 0.08 at most, but on rutile TiO₂(110) the thickness moved it by up to 0.3 eV (12%).", "adsorption_energy_eV": {"r²SCAN+rVV10": -1.26, "rev-vdW-DF2": -1.08, "RPBE-D3": -0.94, "HSE06-D3": -1.11, "ωB97M-V": -1.21}, "agreement": "The 5 functionals agree on the sign. They span 0.32 eV, or 25% of r²SCAN+rVV10's value.", "lower_product_from_another_start": {"about": "So in r²SCAN+rVV10 the whole adsorbate is at best metastable. The barrier to this wasn't calculated and may be high, and other products may lie lower.", "binding": "It is split into ClF2 (bonded to the surface's Al) and F (bonded to the surface's Al). Within the adsorbate 1 Cl–F bond opened.", "energy_from_the_same_zero_eV": {"r²SCAN+rVV10": -4.7, "rev-vdW-DF2": -4.62, "RPBE-D3": -4.52, "HSE06-D3": -3.79, "ωB97M-V": -3.64}}, "log10_of_the_desorption_rate_per_s": {"about": "Only an estimate, which takes the binding energy for the barrier. Its prefactor of 1e16 per second is assumed, and could be off by two or three powers of ten. Each 0.1 eV of error in the energy is about another, and r²SCAN+rVV10 mostly binds too strongly, so the true rate is probably higher, and may lie outside the range. A reaction may come first.", "150 °C": {"r²SCAN+rVV10": 1, "range_over_the_functionals": [1, 5]}, "300 °C": {"r²SCAN+rVV10": 5, "range_over_the_functionals": [5, 8]}}, "in_r²SCAN+rVV10": {"geometry": {"about": "A bond here is a distance within 0.4 Å of the sum of two covalent radii, or 0.3 Å with H.", "binding": "1 of its F is bonded to 1 Al of the surface.", "bonds_to_the_surface": {"adsorbate F (which had bonds to 1 Cl) to surface Al (which had bonds to 3 O)": {"ang": [1.83], "bond_index_ICOBI": [0.38]}}, "height_of_its_lowest_F_over_the_outermost_Al_and_O_ang": 2.22, "its_most_changed_bonds_free_and_adsorbed_ang": {"Cl–F": [[1.713, 1.944], [1.713, 1.65], [1.614, 1.594]]}, "largest_move_in_the_slab_but_for_H_ang": {"Al": 0.31}, "shortest_distance_to_its_periodic_images_ang": 9.19}, "parts_of_the_energy_eV": {"straining_the_slab": 0.33, "straining_the_adsorbate": 0.37, "joining_the_two_in_those_shapes": -1.96}, "rVV10's_term_within_the_whole_eV": -0.24, "bader_charges_e": {"net_on_the_adsorbate's_atoms": -0.09, "at_its_closest_bonds_before_and_after": {"adsorbate F (which had bonds to 1 Cl)": [-0.47, -0.66], "surface Al (which had bonds to 3 O)": [2.55, 2.59]}}, "dipole_of_the_free_adsorbate_debye": 0.57, "shift_of_the_vacuum_level_on_adsorption_eV": -0.37, "vibrations": {"about": "Harmonic and unscaled. The slab is fixed but for atoms bonded to the adsorbate (unless 6.5 or more times as heavy as their partner), so some modes are partly the slab's. The zero-point change is with all of it fixed. The adsorbed list has only modes with over 12% of their kinetic energy on the adsorbate. Modes against the surface are rough, and those under 100 cm⁻¹ aren't listed.", "free_per_cm": [741, 699, 522, 418, 326, 309], "adsorbed_per_cm": [706, 692, 503, 403, 377, 312, 270, 218, 119], "change_of_zero_point_energy_on_adsorption_eV": 0.03}, "structure": {"about": "In Å, from the slab's nearest atom, with z along the outward normal.", "cell_ang": [[12.576, 0.0, 0.0], [-6.288, 10.891, 0.0], [0.0, 0.0, 28.0]], "adsorbate": ["Cl -0.84 2.05 2.18", "F -0.19 0.25 1.80", "F 0.70 2.48 2.11", "F -1.30 3.59 2.53"], "nearest_atoms_of_the_slab": ["Al 0.00 0.00 0.00", "O -0.26 1.64 -0.49", "O -1.27 -1.04 -0.48", "O 1.55 -0.56 -0.46", "O 0.68 4.09 -0.45", "O 2.30 2.06 -0.44", "O -2.18 3.60 -0.45", "Al -0.90 4.70 -0.43", "O -2.89 0.99 -0.42", "Al -1.78 2.08 -1.33", "Al 0.90 2.59 -1.61", "Al 3.60 3.13 -0.36"]}}, "orbital_levels_from_the_vacuum_eV": {"about": "A thin slab's edges differ from a thick crystal's, and may be those of either face. An empty level within 1.2 eV of the vacuum is left out.", "r²SCAN+rVV10": {"clean_slab_over_the_whole_zone": {"highest_filled": -6.63, "lowest_empty": -1.29}, "free_adsorbate": {"highest_filled": -8.42, "lowest_empty": -4.98}, "with_the_adsorbate_on_the_mesh": {"highest_filled": -6.22, "lowest_empty": -5.41, "shares_of_those_on_the_adsorbate": [0.0, 0.95]}}, "HSE06": {"clean_slab_over_the_whole_zone": {"highest_filled": -7.37}, "free_adsorbate": {"highest_filled": -9.54, "lowest_empty": -4.42}, "with_the_adsorbate_on_the_mesh": {"highest_filled": -6.88, "lowest_empty": -4.94, "shares_of_those_on_the_adsorbate": [0.0, 0.97]}}}, "runs_below": "They are those on the slab with its adsorbate, and any that ran out of memory. The references' had like inputs, and are left out with their warnings. The first steps were stopped after six on purpose, which the DFT code can call a failure.", "run_times": ["relaxations with a learned potential, and not DFT (144 atoms): 33 s on one shared H100.", "search for poses with the learned potential PET-MAD-S 1.6.0 and D3 (144 atoms): 1,428 s on 16 vCPUs (AMD EPYC).", "r²SCAN+rVV10 first steps from several poses in the DFT code, 5 runs (144 atoms): 113 to 447 s each on 8 vCPUs (AMD EPYC).", "r²SCAN+rVV10 relaxation, 3 runs (144 atoms): 102 to 580 s each on 8 vCPUs (AMD EPYC).", "r²SCAN+rVV10 forces at displaced structures, for vibrations, in the DFT code (144 atoms): 1,267 s on 8 vCPUs (AMD EPYC).", "r²SCAN+rVV10 single point, 3 runs (144 atoms): 220 to 1,759 s each on 8 vCPUs (AMD EPYC, Intel Xeon).", "rev-vdW-DF2 and RPBE single points, 2 runs (144 atoms): 56 to 517 s each on 8 vCPUs (AMD EPYC).", "HSE06 single point, 2 runs (144 atoms): 13 to 40 s each on one H200.", "ωB97M-V single point, 2 runs (144 atoms): 17 to 70 s each on one H200."]}